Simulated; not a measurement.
{"step": "SiHCl* → SiCl* + H*", "face": "tetragonal MoSi₂(110)", "about": "Part of a network of reactions for the thermal atomic layer deposition of MoSi2 on itself. The slab was cut from the crystal at rev-vdW-DF2's lattice (a = 3.215, c = 7.867 Å), and is 6.8 Å thick, with its lowest 50% of atoms held and Mo and Si outermost. In rev-vdW-DF2 its surface energy is 8% above that of the lowest face that was tried, (112), at chemical potentials midway between those of the film's equilibria with its two neighbouring solids. In rev-vdW-DF2's tests of this slab with Cl, CO and an adatom, a finer k-mesh than the energies' moved an energy of adsorption by up to 0.005 eV (0.2%), a wider cell (where the site was the same) by 0.007 eV (0.3%), and more held layers by 0.04 eV (2.1%), where the percentages are of those energies' mean size. The film is taken to be this form of the crystal, though it may grow in another, or be amorphous.", "method": "Plane-wave PAW DFT in our DFT code. rev-vdW-DF2 made the structures and vibrations, from starts that learned potentials proposed, and r²SCAN+rVV10, optB88-vdW and RPBE are single points on those structures. optB88-vdW is close kin to rev-vdW-DF2, so their agreement shows little, and RPBE has no dispersion, so it binds large fragments too weakly. A star marks what is adsorbed. Each fragment is alone in its cell on a clean face, where a film that grows is crowded and rough. Energies are electronic, with no zero-point energy unless they say so. The slab is Mo28Si56, with its lowest 42 atoms held, in a cell of 1.25 nm² by 25 Å, with a dipole correction. Its k-mesh is 2×2 shifted for structures and 3×3 for energies, which are extrapolated from a Gaussian smearing of 0.2 eV. Each energy had a search for lower electronic states. rev-vdW-DF2's also tested for a magnet, and the other methods have spin only where it found one. Wavenumbers are with the slab held still, so by the reduced mass the stretch of a bond to one of its atoms is too low, by up to about half where that atom is much the lighter. Reactants and products are each at their lowest found, and apart, from runs that aren't among those timed here. Atoms count as bonded within 1.22 times the sum of their covalent radii plus 0.1 Å, and hollows of different stacking aren't told apart.", "search": "The learned potential PET-MAD began 18 scans and 40 guesses with the bonds half made, and refined the lowest, which it also tried at 24 other places. Another learned potential climbed from 32 copies of the lowest tops. A second search began from a low pose of SiHCl* that DFT had relaxed. DFT tried 3 of the lowest paths, and a lower one may exist. Moves between sites and conformers are taken to be faster than the step. One calculator jumped between all these structures, which is the likely cause of any warning on its trajectory's energy.", "known_errors": ["Against 15 barriers of small molecules on Ru, Rh, Ir and NiAl, derived from measurements (three are those of functionals that match molecular beams, one of them RPBE), the mean absolute error was 0.41 eV (46% of the mean size) in rev-vdW-DF2, 0.50 (55%) in r²SCAN+rVV10, 0.35 (39%) in optB88-vdW and 0.16 (18%) in RPBE. On average rev-vdW-DF2 put the 7 from the gas 0.56 eV (77%) too low, the 5 splittings on the surface 0.29 eV (31%) too low and the 3 recombinations 0.28 eV (22%) too high. In rev-vdW-DF2, 29 differences between them of over 0.2 eV (0.87 on average) were 58% off, and 86% had the right sign. So rev-vdW-DF2 missed our pass mark (0.2 eV and 25%, with differences under 50% off and 85% right in sign). RPBE met it. Trends between faces are barely tested. No measured case had a halogen, a precursor or a large ligand, or was on Mo or a silicide.", "A random 162 steps were searched again on PET-MAD alone, about three times as hard and from another seed. In rev-vdW-DF2 its top was over 0.1 eV lower (about 14% of a typical barrier) in 24, and that much higher in 11. Only 10 of the lower ones were converged saddles that lead to the products, and those were at most 0.5 eV lower.", "As a test of the program alone, VASP made r²SCAN+rVV10 single points on the same structures for 1099 steps of smaller fragments without spin. Its barriers differed from our DFT code's by a mean 0.004 eV (0.6% of their mean size), and by at most 0.03."], "outcome": "In DFT a rough band between a minimum of the reactants and one of the products showed no saddle above both, so the top is the highest minimum on it.", "top_above_the_reactants_eV": {"rev-vdW-DF2": 0.04, "r²SCAN+rVV10": 0.07, "optB88-vdW": 0.04, "RPBE": 0.05, "range": "0.03 eV, of values near zero (0.03 eV without RPBE)"}, "reaction_energy_eV": {"rev-vdW-DF2": 0.07, "r²SCAN+rVV10": 0.12, "optB88-vdW": 0.05, "RPBE": 0.07, "range": "0.07 eV, of values near zero (0.07 eV without RPBE)", "signs": "agree"}, "rates": {"about": "By transition-state theory, at kT/h over the highest in free energy of the top and the two sides, with no tunnelling, diffusion or count of equivalent paths. Where two fragments meet, a constant is per site, and is to be multiplied by both coverages. The adsorbate's atoms vibrate harmonically on a rigid slab, with imaginary modes and those under 50 cm⁻¹ raised to that, which understates the entropy of what is loosely bound.", "°C": [200, 300, 400], "forward": {"rev-vdW-DF2_zero_point_change_to_the_top_eV": -0.03, "rev-vdW-DF2_prefactor_over_the_top_at_300_°C_per_s": "3.8e+13", "log10_rate_constant_per_s": {"rev-vdW-DF2": [13.0, 13.1, 13.1], "r²SCAN+rVV10": [12.8, 13.1, 13.1], "optB88-vdW": [13.0, 13.1, 13.1], "RPBE": [13.0, 13.1, 13.1], "range": [0.2, 0.0, 0.0], "range_without_RPBE": [0.2, 0.0, 0.0]}}, "backward": {"rev-vdW-DF2_zero_point_change_to_the_top_eV": 0.01, "rev-vdW-DF2_prefactor_over_the_top_at_300_°C_per_s": "7.2e+12", "log10_rate_constant_per_s": {"rev-vdW-DF2": [12.6, 12.6, 12.6], "r²SCAN+rVV10": [13.0, 13.1, 13.0], "optB88-vdW": [12.4, 12.4, 12.5], "RPBE": [12.7, 12.6, 12.6], "range": [0.6, 0.7, 0.5], "range_without_RPBE": [0.6, 0.7, 0.5]}}}, "in_rev-vdW-DF2": {"apart": {"SiHCl*": "Si to 2 Mo and 2 Si; H to 1 Mo", "H*": "H to 1 Mo", "SiCl*": "Si to 2 Mo and 2 Si"}, "along_the_path": {"before": {"eV_against_the_top_on_the_structures_mesh": -0.04, "parting_Si1–H2_Å": 1.79, "bonded": "Si to 2 Mo and 2 Si; H to 1 Mo"}, "top": {"eV_against_the_top_on_the_structures_mesh": 0.0, "parting_Si1–H2_Å": 2.62, "bonded": "Si to 2 Mo and 2 Si; H to 1 Mo"}, "after": {"eV_against_the_top_on_the_structures_mesh": 0.0, "parting_Si1–H2_Å": 2.62, "bonded": "Si to 2 Mo and 2 Si; H to 1 Mo"}}, "at_the_top": {"bonds_to_the_slab_Å": {"Si1–Si(s)": [2.26, 2.26], "Si1–Mo(s)": [2.71, 2.92], "H2–Mo(s)": [1.75]}, "own_bonds_Å": {"Si1–Cl3": 2.06}, "bader_charge_e": -0.6, "bader_charges_e": {"Si1": 0.42, "H2": -0.29, "Cl3": -0.73}, "work_function_eV": {"clean": 4.45, "with_it": 4.78}, "d_band_centre_of_the_bonded_atoms_when_clean_eV": -0.11, "largest_move_of_a_slab_atom_Å": 0.24, "wavenumbers_cm-1": "52 61 121 218 280 302 337 589 1688", "structure_Å": "Si1 0.00 0.00 1.64; H2 -0.54 -2.56 1.68; Cl3 0.01 0.02 3.71; Si(s) 1.51 -0.13 -0.04; Si(s) -1.45 0.44 -0.03; Mo(s) -0.41 -2.11 -0.01; Mo(s) 0.45 2.34 -0.05"}}, "notes": ["In r²SCAN+rVV10 the top lies below the reactants or the products, so the barrier is only the rise to the higher of those."], "run_times": ["a search for a fragment's poses with the learned potential PET-MAD (87 atoms): 294 s on 16 vCPUs (Intel Xeon).", "a search for a step's saddles with the learned potential PET-MAD, 2 runs (87 atoms): 1,051 to 1,242 s each on 16 vCPUs (AMD EPYC, Intel Xeon).", "rev-vdW-DF2 search for a saddle and its ends in our DFT code, with the learned potential PET-MAD choosing the steps, 3 runs (87 atoms): 556 to 6,369 s each on 16 vCPUs (AMD EPYC, Intel Xeon).", "rev-vdW-DF2 relaxation of a slab in our DFT code (84 atoms): 23 s on 16 vCPUs (AMD EPYC).", "rev-vdW-DF2 single point on a slab in our DFT code, with a search for lower electronic states, 3 runs (84 to 87 atoms): 23 to 328 s each on 16 vCPUs (AMD EPYC, Intel Xeon).", "r²SCAN+rVV10 single point on a slab in our DFT code, with a search for lower electronic states, 2 runs (84 to 87 atoms): 89 to 114 s each on 16 vCPUs (AMD EPYC).", "optB88-vdW single point on a slab in our DFT code, with a search for lower electronic states, 2 runs (84 to 87 atoms): 34 to 135 s each on 16 vCPUs (AMD EPYC, Intel Xeon).", "RPBE single point on a slab in our DFT code, with a search for lower electronic states, 2 runs (84 to 87 atoms): 37 to 65 s each on 16 vCPUs (AMD EPYC, Intel Xeon).", "searches for saddles and their ends with a learned potential, and not DFT (87 atoms): 17 s on one shared H100.", "rev-vdW-DF2 force constants of an adsorbate by finite differences in our DFT code (87 atoms): 424 s on 16 vCPUs (Intel Xeon)."]}